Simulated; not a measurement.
{"formula": "NaInP2O7", "space_group": "C2", "property": "refractive index and optical absorption", "method": {"name": "r²SCAN by independent particles, moved to HSE06's gap, without excitons, local fields, phonons or spin–orbit coupling", "program": "dft", "known_error": "In our tests on 54 crystals with direct gaps over 1.2 eV, it missed the refractive index measured below the gap by 3% on average, while Abbe numbers were about a quarter too high, and absorption near the edge was often only half the measured."}, "notes": ["The remaining notes are on the crystal's structure and ground state.", "The gap in r²SCAN is typically 20 to 30% too narrow, by our tests."], "values": {"refractive_index_at_long_wavelengths": 1.63, "electronic_permittivity": 2.65, "refractive_index_at_589_nm": 1.64, "refractive_index_at_589_nm_by_polarisation": {"at 27° from c": 1.63, "at 39° from a": 1.65, "along b": 1.65}, "birefringence_at_long_wavelengths": 0.019, "birefringence_at_589_nm": 0.02, "abbe_number": 72, "onset_of_direct_absorption_at_1_per_μm_eV": 6.47, "onset_above_band_gap_eV": 0.6, "onset_of_direct_absorption_at_10_per_μm_eV": 7.26, "direct_absorption_at_589_nm_per_μm": 0, "efficiency_of_an_ideal_solar_cell_0.5_μm_thick_by_direct_absorption_percent": 0.0}, "structure": {"cell": {"a": 6.787, "b": 8.615, "c": 4.601, "beta": 101.32}, "sites": [["Na", "2a", 0, 0, 0], ["In", "2a", 0, 0.6178, 0], ["P", "4c", 0.2063, 0.288, 0.4155], ["O", "2b", 0, 0.2286, 0.5], ["O", "4c", 0.1429, 0.7998, 0.2943], ["O", "4c", 0.1753, 0.4432, 0.2586], ["O", "4c", 0.2472, 0.657, 0.7831]], "relaxed_in": "r²SCAN", "starting_structure": "a calculated one from the Alexandria database"}, "ground_state": {"method": "r²SCAN", "program": "dft", "energy_above_hull_meV_per_atom": 9, "magnetic_order": "none"}, "notes_on_the_results": {"notes": ["Every transition is moved up by 1.21 eV, which makes the least direct gap 6.16 eV, as in HSE06. The band gap in HSE06 is 5.87 eV, and without phonons nothing is absorbed between the two.", "The transition across r²SCAN's least direct gap, at Γ, is weak: its Kane energy 2|p|²/m is 0.25 eV, as a mean over polarisations. The first transition at that point whose mean Kane energy is 1 eV or more lies 1.24 eV higher.", "Direct absorption that is under 1 per μm, but can still matter in a thick piece, begins at the least direct gap of 6.16 eV.", "Some polarisation reaches 1 per μm at 6.32 eV, and at 6.98 eV all of them do, a spread of 0.66 eV. The first polarisation lies at 7° from c and the last at 20° from a, 51° apart.", "Up to 13 eV, the mean ε₂, smoothed by 0.1 eV, has peaks of 1.2 at 8.2 eV and 3.8 at 11.5 eV.", "The onsets share the error of HSE06's gap. In our tests on crystals other than halides to which it gave 4 to 6 eV, HSE06 missed 14 measured band gaps by 0.4 eV on average, nearly always too narrow, and 28 edges of absorption by as much, either way.", "The remaining notes are on the crystal's structure and ground state.", "The crystal lies 9 meV per atom above another structure of this formula, a measured one (COD 4000466) in space group P2_1/c."]}, "run_times": {"this_property": ["HSE06 single point with band energies (11 atoms, 48 k-points, bands at 4 k-points): 10 s on 16 vCPUs (Intel Xeon).", "r²SCAN single point with independent-particle optics (11 atoms, 144 k-points, 72-point k-mesh for the optics, 68 bands, k·p interpolation between the k-points): 60 s on 4 vCPUs (Intel Xeon).", "r²SCAN single point with independent-particle optics (11 atoms, 144 k-points, 1 k-point for the optics, 20 empty bands): 26 s on 4 vCPUs (Intel Xeon).", "Together these used 8.4 vCPU-minutes."]}}